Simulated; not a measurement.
{"formula": "Hf3TiPt4", "space_group": "Pm", "property": "relaxed structure and formation energy", "method": {"name": "r²SCAN", "program": "dft", "known_error": "On alloys and other crystals with few anions or none in our tests, it missed measured formation enthalpies by 0.05 eV per atom and volumes by 1.5% on average. Its competing phases and elements may have used any of our builds. Put on one zero, their energies agreed within 0.13 meV per atom in nine of ten, but about one magnetic run in fifty ended in another state."}, "notes": ["A learned potential took the relaxation's first steps, and DFT finished it. No distortion of lower symmetry was looked for, except any that an order of spins or orbitals brings, so the crystal may be unstable against one.", "The values with spin–orbit coupling rest on a further run, with no atom moved. All the others leave it out.", "The hull is built from a list of measured and predicted phases of these elements, in the same method. Most of those were relaxed by a learned potential and then loosely by DFT, which in a few left the potential's cell as it was.", "In our tests the cohesive energies of 22 transition metals missed by 0.4 eV per atom on average, and a compound carries its elements' errors in proportion.", "The states at the Fermi level are averaged over about 0.1 eV.", "A label such as Hf1 counts that element's sites, in the structure's order.", "The formation energy is relative to hcp Hf, ω-Ti (lower in r²SCAN than its usual form) and fcc Pt.", "Our list of phases has no other structure of this formula, so none was compared."], "values": {"formation_energy_eV_per_atom": -1.14, "energy_above_hull_meV_per_atom": 27, "cohesive_energy_eV_per_atom": 6.95, "band_gap_eV": 0.0, "states_at_fermi_level_per_eV_per_atom": 0.6, "unenhanced_sommerfeld_coefficient_mJ_per_K2_per_mol_of_atoms": 1.42, "density_g_per_cm3": 15.67, "volume_Å3_per_atom": 18.06, "magnetic_order": "none", "formation_energy_with_spin_orbit_eV_per_atom": -1.141, "band_gap_with_spin_orbit_eV": 0.0, "states_at_fermi_level_with_spin_orbit_per_eV_per_atom": 0.55, "dimensions_of_bonding": 3, "is_polar": true, "nearest_neighbours_Å": {"Hf–Pt": 2.69, "Ti–Pt": 2.69}, "neighbours": {"Hf1 and Hf3": "7 Pt at 2.71 to 2.95 Å, 6 Hf at 3.28 to 3.61 Å and 2 Ti at 3.26 to 3.43 Å", "Hf2": "7 Pt at 2.69 to 2.89 Å, 4 Hf (1 at 3.28, 1 at 3.33 and 2 at 3.44 Å) and 4 Ti (2 at 3.56 and 2 at 3.60 Å)", "Ti": "7 Pt at 2.69 to 2.91 Å and 8 Hf at 3.26 to 3.60 Å", "Pt1 and Pt2": "5 Hf at 2.69 to 2.95 Å, 2 Ti at 2.71 to 2.73 Å and 3 Pt at 2.83 to 3.08 Å", "Pt3": "6 Hf at 2.75 to 2.90 Å, 1 Ti at 2.77 Å and 4 Pt (2 at 2.83, 1 at 3.21 and 1 at 3.26 Å)", "Pt4": "2 Ti at 2.69 and 2.91 Å, 5 Hf (4 at 2.76 and 1 at 2.87 Å) and 4 Pt (2 at 2.86, 1 at 3.21 and 1 at 3.26 Å)"}, "lowest_mixture_of_other_formulas": [{"formula": "HfPt", "space_group": "Cmcm", "share_of_atoms": 0.75, "formation_energy_eV_per_atom": -1.221, "structure_is_from": "the Materials Project"}, {"formula": "TiPt", "space_group": "P2_1/m", "share_of_atoms": 0.25, "formation_energy_eV_per_atom": -1.005, "structure_is_by_analogy": true}], "energy_above_that_mixture_meV_per_atom": 27}, "structure": {"cell": {"a": 5.383, "b": 4.33, "c": 6.199, "beta": 90.96}, "sites": [["Hf", "1a", 0, 0, 0], ["Hf", "1a", 0.2149, 0, 0.4988], ["Hf", "1b", 0.5068, 0.5, 0.8523], ["Ti", "1b", 0.7174, 0.5, 0.3484], ["Pt", "1a", 0.5264, 0, 0.14], ["Pt", "1a", 0.6981, 0, 0.6162], ["Pt", "1b", 0.019, 0.5, 0.7151], ["Pt", "1b", 0.1938, 0.5, 0.2218]], "relaxed_in": "r²SCAN", "before_relaxation": {"source": "a guess, made by putting other elements into another crystal's structure, and relaxing or resizing it with learned potentials", "space_group": "Pm", "cell": {"a": 5.394, "b": 4.338, "c": 6.178, "beta": 90.36}, "sites": [["Hf", "1a", 0, 0, 0], ["Hf", "1a", 0.2226, 0, 0.4976], ["Hf", "1b", 0.5075, 0.5, 0.8521], ["Ti", "1b", 0.7264, 0.5, 0.3495], ["Pt", "1a", 0.5313, 0, 0.1401], ["Pt", "1a", 0.6997, 0, 0.6225], ["Pt", "1b", 0.0263, 0.5, 0.7124], ["Pt", "1b", 0.1939, 0.5, 0.2182]]}}, "notes_on_the_results": {"notes": ["The relaxed crystal is itself among the listed phases, one built by analogy with a form of Hf₃TiSi₄.", "No lower state came from starting with parallel or opposed spins."]}, "run_times": {"relaxation_and_ground_state": ["The learned potential PET-MAD, first guess at the structure, which DFT may not use (8 atoms): 13 s on 4 vCPUs (AMD EPYC).", "r²SCAN single point, 7 runs (8 atoms): from 17 s (224 k-points, light settings) to 38 s (224 k-points, spin-polarised, light settings) on 4 vCPUs (AMD EPYC), summing to 3.1 min.", "r²SCAN single point, 5 runs: from 19 s (8 atoms, 588 k-points) to 29 s (16 atoms, 112 k-points, spin-polarised, light settings) on 16 vCPUs (AMD EPYC), summing to 2.2 min.", "r²SCAN relaxation, 2 runs (8 atoms): 21 s (280 k-points, 7 steps) and 29 s (588 k-points, 4 steps) on 16 vCPUs (AMD EPYC).", "r²SCAN single point with band energies (8 atoms, 300 k-points, bands at 420 k-points): 26 s on 16 vCPUs (AMD EPYC).", "r²SCAN single point with density of states (8 atoms, 160 k-points, 1,280-point k-mesh for the density of states): 24 s on 16 vCPUs (AMD EPYC).", "r²SCAN+SOC single point with density of states (8 atoms, 160 k-points, 1,280-point k-mesh for the density of states): 68 s on 16 vCPUs (AMD EPYC).", "Together these used 93 vCPU-minutes."]}}